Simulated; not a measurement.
{"reaction": "GaCl2(NHEt) → GaCl2(NH2) + C2H4", "what": "Loss of an alkene from NHEt in dichloro(ethylamido)gallium, in the gas", "ligands": {"NHEt": "ethylamido", "NH2": "amido"}, "about": "Each species is calculated as one uncharged molecule in vacuum, in its lowest form found, whatever its form in a real solid, liquid or vapour. Molecules are chosen to fill series, and some have never been made.", "series": ["Loss of an alkene from NHEt in MCl2(NHEt), in the gas", "Loss of an alkene from X in GaCl2X, in the gas"], "method": {"program": "The DFT code, in Gaussian basis sets, with all electrons and scalar relativity (X2C).", "structures": "Shapes, conformers and spins were searched with the learned potential OrbMol-v2. The lowest few of each spin were then relaxed in PBE0-D3(BJ), which also gave the harmonic vibrations. That used x2c-TZVPPall on C and H, and the energies' basis on other atoms.", "energies": "Single points on those structures, each with a search for lower electronic states, in x2c-TZVPPall (quadruple zeta from K on) with added diffuse functions, and with no counterpoise correction. Open shells are unrestricted, and so is a singlet where that lowers it. Each species has the spin that is lowest in ωB97M-V, which is the main method. ωB97M(2) is a double hybrid.", "CCSD(T)": "On restricted Hartree–Fock orbitals, in x2c-TZVPPall, plus MP2's change on going to x2c-QZVPPall with added diffuse functions. Hf to Hg instead have cc-pwCVTZ-PP and cc-pwCVQZ-PP, with core potentials. The valence is correlated, with any shells just under it, and the rest is frozen. It isn't extrapolated to a complete basis.", "thermal_terms": "An ideal gas at 1 bar, of rigid rotors with PBE0-D3(BJ)'s unscaled harmonic vibrations. The entropy of modes under about 100 cm⁻¹ is damped by Grimme's formula. Only one conformer counts, so entropies and free energies of floppy molecules are rough. All the methods share these terms, and the spin–orbit shift.", "charges_and_bond_orders": "Intrinsic charges and spin populations come from the DFT code's own form of intrinsic atomic orbitals, and bond orders are Wiberg–Mayer indices in similar orbitals.", "spin_orbit_coupling": "Only degenerate radicals' first-order lowering is counted, from their PBE0 orbitals, or for a free atom from the DFT code's built-in PBE atom."}, "check_against_measurements": "This kind of step is unchecked, as the check had no such case. On 16 measured enthalpies of reductive elimination (of H2, CH4, SiH4 or a halogen, mostly from groups 13 and 14), ωB97M-V is off by a mean of 11 kJ/mol (3.7%), and passes the marks that were set beforehand.", "check_of_the_search": "Of 139 random reactions that were searched again, with 2.5 times the effort and other random starts, 0 of 263 species and 2 of 32 saddles came out over 4 kJ/mol lower. The largest fall in a barrier was 41 kJ/mol (13%). The reaction enthalpies moved by a mean of 0.1 kJ/mol (0.04%). That leaves out 1 whose repeat hadn't ended.", "products_less_reactants": {"enthalpy_at_298_K_kJ_per_mol": {"ωB97M-V": 66.9, "PBE0-D3(BJ)": 82.1, "r²SCAN-D4": 72.8, "ωB97M(2)": 70.0, "CCSD(T)": 65.0}, "agreement": "The 5 values agree on its sign. They span 17 kJ/mol, or 26% of ωB97M-V's.", "its_parts_kJ_per_mol": {"ωB97M-V electronic energy": 79.6, "spin–orbit shift": 0.0, "PBE0-D3(BJ) zero-point energy": -16.4, "heating to 298 K": 3.7}, "PBE0-D3(BJ)_entropy_at_298_K_J_per_mol_K": 154, "ωB97M-V_Gibbs_energy_at_1_bar_kJ_per_mol": {"298 K": 21, "500 K": -13, "700 K": -46}, "D3(BJ)_dispersion's_part_of_PBE0's_value_kJ_per_mol": 8.7}, "barrier": {"path": "One step, in the reactant's spin, in which a hydrogen moves from the alkyl group's second carbon to the ligand's donor atom, whose bond to that group breaks. No other mechanism was searched, and one may be faster.", "search": "It's the lowest found in 24 tries with the learned potential OrbMol-v2, refined in PBE0-D3(BJ). It was followed downhill to both sides in PBE0-D3(BJ) too.", "check_against_measurements": "This kind of step is unchecked, as the check had no such case. A check on 9 measured activation energies (of β-hydride elimination from alkyls of B, Al and Ga, and of the decay of SiH4, Si2H6 and GeH4) missed its marks, as only 5 gave a saddle in PBE0. With ωB97M-V added for such saddles, 9 of the same cases give one, and ωB97M-V is off by a mean of 10 kJ/mol (6.3%), and most on Si2H6, whose saddle lies under its products. Its changes between like molecules are 83% off, and too few are clear for a verdict.", "from_the_separate_reactants_to_the_saddle_without_tunnelling": {"enthalpy_at_298_K_kJ_per_mol": {"ωB97M-V": 317.6, "PBE0-D3(BJ)": 289.6, "r²SCAN-D4": 274.0, "ωB97M(2)": 315.2, "CCSD(T)": 306.1}, "agreement": "The 5 values agree on its sign. They span 44 kJ/mol, or 14% of ωB97M-V's.", "its_parts_kJ_per_mol": {"ωB97M-V electronic energy": 334.0, "spin–orbit shift": 0.0, "PBE0-D3(BJ) zero-point energy": -16.3, "heating to 298 K": -0.1}, "PBE0-D3(BJ)_entropy_at_298_K_J_per_mol_K": 0, "ωB97M-V_Gibbs_energy_at_1_bar_kJ_per_mol": {"298 K": 318, "500 K": 318, "700 K": 318}, "D3(BJ)_dispersion's_part_of_PBE0's_value_kJ_per_mol": -0.8}, "saddle_in_PBE0-D3(BJ)": {"imaginary_wavenumber_cm⁻¹": 931, "breaking": [{"bond": "C–H", "length_Å": 1.774, "order": 0.26}, {"bond": "N–C", "length_Å": 1.553, "order": 0.85}], "forming": [{"bond": "N–H", "length_Å": 1.131, "order": 0.6}], "moving_hydrogen's_intrinsic_charge_e": 0.29, "centre's_intrinsic_charge_e": 0.79, "atoms_Å": "Ga 0.000 0.000 0.000; Cl -1.575 -1.291 0.630; Cl 0.249 1.877 0.970; C 3.861 -0.837 -0.948; C 2.773 0.095 -1.272; N 1.559 -0.770 -0.836; H 2.313 -1.447 -0.334; H 4.563 -0.549 -0.176; H 4.281 -1.423 -1.758; H 2.744 1.000 -0.665; H 2.624 0.363 -2.320; H 1.261 -1.321 -1.642"}}, "rates": {"method": "Transition-state theory for this one path, with no tunnelling or recrossing. It's capped where the step or its reverse would outrun the collisions of hard spheres 5 Å across. It's the forward rate alone, in the high-pressure limit, so a small molecule at a reactor's pressure can be far slower, and a surface far faster. The rates aren't checked against measurements, and an error of 10 kJ/mol changes one 8-fold at 300 °C. The methods share their entropies, whose error can be tenfold too, and isn't in the spread.", "200 °C": {"log10_of_the_rate_per_s": {"ωB97M-V": -22.1, "PBE0-D3(BJ)": -19.0, "r²SCAN-D4": -17.3, "ωB97M(2)": -21.8, "CCSD(T)": -20.8}, "spread_across_methods_in_powers_of_ten": 4.8, "in_ωB97M-V": {"set_by": "the saddle", "ΔH_kJ_per_mol": 318, "log10_of_the_prefactor_of_exp(−ΔH/RT)_per_s": 13.0}}, "300 °C": {"log10_of_the_rate_per_s": {"ωB97M-V": -15.9, "PBE0-D3(BJ)": -13.4, "r²SCAN-D4": -11.9, "ωB97M(2)": -15.7, "CCSD(T)": -14.9}, "spread_across_methods_in_powers_of_ten": 4.0, "in_ωB97M-V": {"set_by": "the saddle", "ΔH_kJ_per_mol": 318, "log10_of_the_prefactor_of_exp(−ΔH/RT)_per_s": 13.1}}, "400 °C": {"log10_of_the_rate_per_s": {"ωB97M-V": -11.5, "PBE0-D3(BJ)": -9.4, "r²SCAN-D4": -8.2, "ωB97M(2)": -11.4, "CCSD(T)": -10.7}, "spread_across_methods_in_powers_of_ten": 3.4, "in_ωB97M-V": {"set_by": "the saddle", "ΔH_kJ_per_mol": 318, "log10_of_the_prefactor_of_exp(−ΔH/RT)_per_s": 13.1}}}, "species": [{"species": "GaCl2(NHEt)", "name": "dichloro(ethylamido)gallium", "formula": "C2H6Cl2GaN", "spin": "singlet", "starts_relaxed": {"by the learned potential": 32, "by DFT, until clearly higher": 2}, "in_PBE0-D3(BJ)": {"bonds_to_the_centre": [{"ligand": "Cl", "count": 2, "distances_Å": {"Ga–Cl": 2.117}, "bond_order": 0.97, "relaxed_force_constant_N_per_m": 255, "ligand's_intrinsic_charge_e": -0.31}, {"ligand": "NHEt", "count": 1, "distances_Å": {"Ga–N": 1.782}, "bond_order": 1.02, "relaxed_force_constant_N_per_m": 403, "ligand's_intrinsic_charge_e": -0.26}], "angles_degrees": {"Cl–Ga–Cl": [119], "Cl–Ga–N": [120, 121]}, "centre's_charge_e": {"intrinsic": 0.88, "Bader": 1.63}, "dipole_moment_D": 2.86, "highest_filled_level_eV": -7.39, "orbital_gap_eV": 6.2, "zero_point_energy_kJ_per_mol": 224.1, "entropy_at_298_K_J_per_mol_K": 404, "strongest_harmonic_infrared_bands_[cm⁻¹,km/mol]": [[438, 69], [450, 90], [683, 51], [1160, 117], [3124, 59]], "atoms_Å": "Ga 0.000 0.000 0.000; Cl -1.765 0.696 0.938; Cl 0.981 1.261 -1.391; C 2.972 -2.255 0.865; C 1.874 -2.186 -0.181; N 0.632 -1.635 0.323; H 2.662 -2.866 1.717; H 3.213 -1.257 1.237; H 3.880 -2.695 0.448; H 2.205 -1.570 -1.020; H 1.690 -3.186 -0.590; H 0.187 -2.185 1.041"}}, {"species": "GaCl2(NH2)", "name": "amidodichlorogallium", "formula": "H2Cl2GaN", "spin": "singlet", "starts_relaxed": {"by the learned potential": 24, "by DFT, until clearly higher": 3}, "in_PBE0-D3(BJ)": {"bonds_to_the_centre": [{"ligand": "Cl", "count": 2, "distances_Å": {"Ga–Cl": 2.115}, "bond_order": 0.97, "relaxed_force_constant_N_per_m": 256, "ligand's_intrinsic_charge_e": -0.31}, {"ligand": "NH2", "count": 1, "distances_Å": {"Ga–N": 1.783}, "bond_order": 1.02, "relaxed_force_constant_N_per_m": 329, "ligand's_intrinsic_charge_e": -0.29}], "angles_degrees": {"Cl–Ga–Cl": [119], "Cl–Ga–N": [121]}, "centre's_charge_e": {"intrinsic": 0.92, "Bader": 1.65}, "dipole_moment_D": 2.56, "highest_filled_level_eV": -8.18, "orbital_gap_eV": 6.85, "zero_point_energy_kJ_per_mol": 73.5, "entropy_at_298_K_J_per_mol_K": 339, "strongest_harmonic_infrared_bands_[cm⁻¹,km/mol]": [[139, 64], [209, 88], [450, 88], [746, 70], [779, 55]], "atoms_Å": "Ga 0.000 0.000 0.000; Cl 0.294 -1.848 -0.985; Cl 1.507 1.477 -0.138; N -1.521 0.334 0.868; H -1.628 1.140 1.458; H -2.186 -0.393 1.068"}}, {"species": "C2H4", "name": "ethylene", "formula": "C2H4", "smiles": "C=C", "spin": "singlet"}], "run_times": ["search over shapes, conformers and spins, with the learned potential OrbMol-v2, 3 runs (6 to 12 atoms): 14 to 57 s each on 4 vCPUs (AMD EPYC, Intel Xeon).", "PBE0-D3(BJ) relaxations and vibrations, in the DFT code, 3 runs (6 to 12 atoms): 10 to 223 s each on 4 vCPUs (AMD EPYC).", "single points in four functionals, with PBE0's charges and bond orders, in the DFT code, 4 runs (6 to 12 atoms): 17 to 186 s each on 4 vCPUs (AMD EPYC).", "CCSD(T) in a triple-zeta basis, and MP2 in a quadruple-zeta one, in the DFT code, 2 runs (12 atoms): 80 to 113 s each on 16 vCPUs (AMD EPYC).", "CCSD(T) in a triple-zeta basis, and MP2 in a quadruple-zeta one, in the DFT code (6 atoms): 21 s on 8 vCPUs (Intel Xeon).", "CCSD(T) in a triple-zeta basis, and MP2 in a quadruple-zeta one, in the DFT code (6 atoms): 5 s on 4 vCPUs (AMD EPYC).", "search for the saddle point, with the learned potential OrbMol-v2 (12 atoms): 166 s on 4 vCPUs (AMD EPYC).", "PBE0-D3(BJ) saddle search and vibrations, in the DFT code (12 atoms): 610 s on 4 vCPUs (AMD EPYC)."]}